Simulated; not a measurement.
{"step": "Rh(acac)* + O* → Rh* + CH3C(O)2CHC(CH3)O*", "abbreviations": {"acac": "acetylacetonate, C5H7O2"}, "face": "Rh(100)", "about": "Part of a network of reactions for the thermal atomic layer deposition of Rh on itself. The slab was cut from the crystal at rev-vdW-DF2's lattice (a = 3.811 Å), and is 7.6 Å thick, with its lowest 60% of atoms held. In rev-vdW-DF2 its surface energy is 14% above that of the lowest face that was tried, (111). In rev-vdW-DF2's tests of this slab with Cl, CO and an adatom, a finer k-mesh than the energies' moved an energy of adsorption by up to 0.01 eV (0.6%), a wider cell (where the site was the same) by 0.007 eV (0.4%), and more held layers by 0.02 eV (1.1%), where the percentages are of those energies' mean size.", "method": "Plane-wave PAW DFT in our DFT code. rev-vdW-DF2 made the structures and vibrations, from starts that learned potentials proposed, and r²SCAN+rVV10, optB88-vdW and RPBE are single points on those structures. optB88-vdW is close kin to rev-vdW-DF2, so their agreement shows little, and RPBE has no dispersion, so it binds large fragments too weakly. A star marks what is adsorbed. Each fragment is alone in its cell on a clean face, where a film that grows is crowded and rough. Energies are electronic, with no zero-point energy unless they say so. The slab is Rh80, with its lowest 48 atoms held, in a cell of 1.16 nm² by 25 Å, with a dipole correction. Its k-mesh is 2×2 shifted for structures and 3×3 for energies, which are extrapolated from a Gaussian smearing of 0.2 eV. Each energy had a search for lower electronic states. rev-vdW-DF2's also tested for a magnet, and the other methods have spin only where it found one. Wavenumbers are with the slab held still, so by the reduced mass the stretch of a bond to one of its atoms is too low, by up to about half where that atom is much the lighter. Reactants and products are each at their lowest found, and apart, from runs that aren't among those timed here. Atoms count as bonded within 1.22 times the sum of their covalent radii plus 0.1 Å, and hollows of different stacking aren't told apart.", "search": "The learned potential PET-MAD began 64 scans, and refined the lowest, which it also tried at 24 other places. Another learned potential climbed from 32 copies of the lowest tops. DFT tried 1 of the lowest paths, and a lower one may exist. Moves between sites and conformers are taken to be faster than the step. One calculator jumped between all these structures, which is the likely cause of any warning on its trajectory's energy.", "known_errors": ["Against 15 barriers of small molecules on Ru, Rh, Ir and NiAl, derived from measurements (three are those of functionals that match molecular beams, one of them RPBE), the mean absolute error was 0.41 eV (46% of the mean size) in rev-vdW-DF2, 0.50 (55%) in r²SCAN+rVV10, 0.35 (39%) in optB88-vdW and 0.16 (18%) in RPBE. On average rev-vdW-DF2 put the 7 from the gas 0.56 eV (77%) too low, the 5 splittings on the surface 0.29 eV (31%) too low and the 3 recombinations 0.28 eV (22%) too high. In rev-vdW-DF2, 29 differences between them of over 0.2 eV (0.87 on average) were 58% off, and 86% had the right sign. So rev-vdW-DF2 missed our pass mark (0.2 eV and 25%, with differences under 50% off and 85% right in sign). RPBE met it. Trends between faces are barely tested. No measured case had a halogen, a precursor or a large ligand, or was on Mo or a silicide.", "In all 26 whole reactions that were checked against tabulated enthalpies (of metal halides, carbonyls and RuO₄), all four methods put the way from the gaseous precursor to the film too far uphill, by a mean 1.6 to 1.9 eV a molecule (47% to 57% of the mean size). Their spread doesn't show this error, and how it's shared among the steps is unknown.", "A random 162 steps were searched again on PET-MAD alone, about three times as hard and from another seed. In rev-vdW-DF2 its top was over 0.1 eV lower (about 14% of a typical barrier) in 24, and that much higher in 11. Only 10 of the lower ones were converged saddles that lead to the products, and those were at most 0.5 eV lower.", "As a test of the program alone, VASP made r²SCAN+rVV10 single points on the same structures for 1099 steps of smaller fragments without spin. Its barriers differed from our DFT code's by a mean 0.004 eV (0.6% of their mean size), and by at most 0.03."], "outcome": "The top is a saddle that was converged on DFT's forces, with a negative curvature along its mode. DFT relaxations from its two sides gave the structures before and after it. Those could stop at 0.05 eV/Å, so either may be a shelf and no true minimum.", "top_above_the_reactants_eV": {"rev-vdW-DF2": 1.48, "r²SCAN+rVV10": 1.57, "optB88-vdW": 1.41, "RPBE": 1.43, "range": "0.16 eV, 11% of their mean size (0.16 eV without RPBE)"}, "reaction_energy_eV": {"rev-vdW-DF2": 0.66, "r²SCAN+rVV10": 0.72, "optB88-vdW": 0.63, "RPBE": 0.57, "range": "0.15 eV, 23% of their mean size (0.09 eV without RPBE)", "signs": "agree"}, "rates": {"about": "By transition-state theory, at kT/h over the highest in free energy of the top and the two sides, with no tunnelling, diffusion or count of equivalent paths. Where two fragments meet, a constant is per site, and is to be multiplied by both coverages. The adsorbate's atoms vibrate harmonically on a rigid slab, with imaginary modes and those under 50 cm⁻¹ raised to that, which understates the entropy of what is loosely bound.", "°C": [200, 300, 400], "forward": {"rev-vdW-DF2_zero_point_change_to_the_top_eV": 0.03, "rev-vdW-DF2_prefactor_over_the_top_at_300_°C_per_s": "3.2e+12", "log10_rate_constant_per_s": {"rev-vdW-DF2": [-3.7, -0.8, 1.2], "r²SCAN+rVV10": [-4.6, -1.6, 0.5], "optB88-vdW": [-2.9, -0.2, 1.7], "RPBE": [-3.1, -0.4, 1.5], "range": [1.7, 1.4, 1.2], "range_without_RPBE": [1.7, 1.4, 1.2]}}, "backward": {"rev-vdW-DF2_zero_point_change_to_the_top_eV": -0.04, "rev-vdW-DF2_prefactor_over_the_top_at_300_°C_per_s": "1.5e+13", "log10_rate_constant_per_s": {"rev-vdW-DF2": [4.9, 6.4, 7.4], "r²SCAN+rVV10": [4.5, 6.1, 7.2], "optB88-vdW": [5.2, 6.6, 7.6], "RPBE": [4.3, 5.9, 7.1], "range": [0.9, 0.7, 0.5], "range_without_RPBE": [0.7, 0.5, 0.4]}}}, "in_rev-vdW-DF2": {"apart": {"Rh(acac)*": "Rh to 4 Rh; C to 1 Rh (×3); O to 1 Rh", "O*": "O to 4 Rh", "Rh*": "Rh to 4 Rh", "CH3C(O)2CHC(CH3)O*": "C to 1 Rh (×2); O to 2 Rh (×2); O to 1 Rh"}, "along_the_path": {"before": {"eV_against_the_top_on_the_structures_mesh": -1.08, "parting_Rh1–O7_Å": 2.07, "forming_C6–O16_Å": 3.65, "bonded": "Rh to 4 Rh; C to 1 Rh (×2); O to 2 Rh; O to 3 Rh"}, "top": {"eV_against_the_top_on_the_structures_mesh": 0.0, "parting_Rh1–O7_Å": 2.81, "forming_C6–O16_Å": 1.95, "bonded": "Rh to 4 Rh; O to 1 Rh; C to 1 Rh (×2); O to 2 Rh (×2)"}, "after": {"eV_against_the_top_on_the_structures_mesh": -0.33, "parting_Rh1–O7_Å": 3.3, "forming_C6–O16_Å": 1.44, "bonded": "Rh to 4 Rh; O to 2 Rh (×2); C to 1 Rh (×2); O to 1 Rh"}}, "at_the_top": {"bonds_to_the_slab_Å": {"Rh1–Rh(s)": [2.48, 2.54, 2.54, 2.55], "O7–Rh(s)": [2.14], "C8–Rh(s)": [2.12], "C10–Rh(s)": [2.34], "O15–Rh(s)": [2.15, 2.24], "O16–Rh(s)": [1.92, 2.03]}, "own_bonds_Å": {"C2–C6": 1.5, "C6–O7": 1.29, "C6–C8": 1.5, "C8–C10": 1.44, "C10–C11": 1.5, "C10–O15": 1.34}, "bader_charge_e": -1.24, "bader_charges_e": {"Rh1": 0.01, "C2": 0.04, "C6": 0.87, "O7": -1.08, "C8": -0.12, "C10": 0.57, "C11": 0.0, "O15": -1.02, "O16": -0.78}, "work_function_eV": {"clean": 5.37, "with_it": 4.42}, "d_band_centre_of_the_bonded_atoms_when_clean_eV": -1.69, "largest_move_of_a_slab_atom_Å": 0.25, "wavenumbers_cm-1": "237i 90 105 106 113 123 143 159 177 181 202 230 240 264 331 369 402 433 442 502 552 558 589 754 799 884 962 973 983 997 1157 1201 1257 1318 1338 1344 1357 1410 1412 1424 1430 2892 2906 2939 2942 3022 3043 3074", "structure_Å": "Rh1 0.00 0.00 1.69; C2 -3.28 2.49 3.95; H3 -2.74 1.91 4.72; H4 -4.34 2.49 4.21; H5 -2.89 3.52 3.96; C6 -3.01 1.88 2.61; O7 -1.83 2.09 2.13; C8 -3.67 0.61 2.14; H9 -2.96 -0.23 2.07; C10 -5.06 0.26 2.12; C11 -6.15 0.97 2.87; H12 -6.16 0.60 3.91; H13 -7.14 0.74 2.43; H14 -6.00 2.06 2.87; O15 -5.35 -0.99 1.72; O16 -4.23 2.91 1.50; Rh(s) 1.31 -1.33 0.04; Rh(s) 1.29 1.42 0.03; Rh(s) -1.41 -1.33 0.03; Rh(s) -1.41 1.43 0.14; Rh(s) -4.21 1.34 0.22; Rh(s) -6.84 -1.31 0.07; Rh(s) -4.08 -1.39 0.03; Rh(s) -4.11 4.18 0.07"}}, "run_times": ["a search for a fragment's poses with the learned potential PET-MAD (95 atoms): 1,344 s on 16 vCPUs (Intel Xeon).", "a search for a step's saddles with the learned potential PET-MAD (96 atoms): 7,217 s on 16 vCPUs (Intel Xeon).", "rev-vdW-DF2 search for a saddle and its ends in our DFT code, with the learned potential PET-MAD choosing the steps (96 atoms): 1,302 s on 16 vCPUs (Intel Xeon).", "rev-vdW-DF2 relaxation of a slab in our DFT code (80 atoms): 67 s on 16 vCPUs (Intel Xeon).", "rev-vdW-DF2 single point on a slab in our DFT code, with a search for lower electronic states, 3 runs (80 to 96 atoms): 36 to 724 s each on 16 vCPUs (AMD EPYC, Intel Xeon).", "r²SCAN+rVV10 single point on a slab in our DFT code, with a search for lower electronic states, 2 runs (80 to 96 atoms): 157 to 296 s each on 16 vCPUs (AMD EPYC).", "optB88-vdW single point on a slab in our DFT code, with a search for lower electronic states, 2 runs (80 to 96 atoms): 129 to 144 s each on 16 vCPUs (Intel Xeon).", "RPBE single point on a slab in our DFT code, with a search for lower electronic states, 2 runs (80 to 96 atoms): 71 to 153 s each on 16 vCPUs (Intel Xeon).", "searches for saddles and their ends with a learned potential, and not DFT (96 atoms): 20 s on one shared H100.", "rev-vdW-DF2 force constants of an adsorbate by finite differences in our DFT code, 3 runs (96 atoms): 786 to 2,437 s each on 16 vCPUs (Intel Xeon)."]}